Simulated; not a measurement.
{"title": "Hf dissolved in MoP", "series": ["Guests in MoP, on the Mo site", "Hf in conducting borides, oxides and phosphides, on a metal's site"], "method": "Plane-wave PAW DFT in our DFT code, in a neutral periodic cell of the ideal crystal, of fixed size, at 0 K, with no zero-point energy or spin–orbit coupling. The learned potential PET-OMat-S 1.0 proposed starting structures, and gives none of the values. r²SCAN relaxed them with quicker settings: a 2×2×2 k-mesh, a smearing of 0.2 eV, coarser grids, larger cores for a host's late metals, and plane waves that fade out around 390 eV. r²SCAN's energies are single points at those structures, on a 5×5×5 mesh (interpolated from a coarser one) with that cutoff at 450 eV and a search for lower electronic and magnetic states, and are extrapolated from a smearing of 0.1 eV to none. PBEsol, RPBE and optB86b-vdW gave single points on the coarse mesh, with spin only where r²SCAN has moments and with those structures stretched to each one's own lattice, and take r²SCAN's correction for the mesh.", "definitions": "A solution energy is that of putting one guest atom in the crystal, and is positive where that costs energy. The guest comes from hexagonal close-packed Hf. A removed host atom goes to a reservoir at either of two limits. Each is where the host meets that pure element (body-centred cubic Mo; black P) or, if that comes first, where the other element's vacancies cost nothing. Each method has its own limits, which are named as in r²SCAN. These are outer bounds, which ignore antisites, the host's other compounds and any that the guest would form. A relaxation volume is by how much the defect would swell the crystal at a fixed shape (which the bulk modulus also assumes), from the cell's pressure. The strain energy is roughly what that swelling would take off the solution energy, and hasn't been taken off. A route's highest saddle includes the making of any vacancy, and so is its activation energy in equilibrium, along its easiest direction. Routes and sites that aren't listed aren't compared, and may be lower.", "known_errors": "These solution energies haven't been checked against measurements. In compounds, activation energies were on average 51% off the measured ones, and 9 of 10 were too high. That misses our mark for the values. In tests, a final mesh 1.6 times as dense moved 9 solution energies by 0.03 eV on average (0.9% of their size, and 0.06 eV at most). Cells of twice the size moved 15 solution energies by 0.05 eV on average (1.4% of their size, and 0.19 eV at most). VASP in our DFT code's place moved 9 solution energies by 0.01 eV on average (0.3% of their size, and 0.03 eV at most).", "doubts": ["Some of these results are doubtful; see the notes after them."], "host": {"name": "MoP", "structure": "WC type", "space_group": "P-6m2 (187)", "r²SCAN lattice constants, Å": [3.236, 3.236, 3.181], "r²SCAN bulk modulus, GPa": 233, "supercell": "128 sites, at least 12.73 Å from their images", "formation energy, eV per atom": {"r²SCAN": -0.71, "PBEsol": -0.76, "RPBE": -0.63, "optB86b-vdW": -0.69}, "r²SCAN mean Bader charges, e": {"Mo": 0.81, "P": -0.81}, "r²SCAN chemical potentials, in eV from the pure elements'": {"Mo-rich": {"Mo": 0.0, "P": -1.41}, "P-rich": {"Mo": -1.41, "P": 0.0}}}, "sites": {"on the Mo site": {"solution energy, eV": {"against pure Mo": {"r²SCAN": -0.65, "PBEsol": -0.54, "RPBE": -0.53, "optB86b-vdW": -0.64}, "Mo-rich": {"r²SCAN": -0.65, "PBEsol": -0.54, "RPBE": -0.53, "optB86b-vdW": -0.64}, "P-rich": {"r²SCAN": -2.06, "PBEsol": -2.07, "RPBE": -1.78, "optB86b-vdW": -2.01}}, "agreement": "r²SCAN, PBEsol, RPBE and optB86b-vdW put its value against pure Mo from -0.65 to -0.53 eV, a spread of 18% of r²SCAN's value.", "in r²SCAN": {"guest's nearest atoms' distances, Å": {"P": [2.53, 2.53, 2.53, 2.53, 2.53, 2.53], "Mo": [3.2, 3.2, 3.25, 3.25, 3.25, 3.25, 3.25, 3.25]}, "guest's Bader charge, e": 1.63, "guest's Bader volume, Å³": 12.2, "guest's moment, μB": 0.0, "relaxation volume, Å³": 6.4, "those distances in the perfect crystal, Å": {"P": [2.45, 2.45, 2.45, 2.45, 2.45, 2.45], "Mo": [3.18, 3.18]}, "guest's distance from the site, Å": 0.0, "largest move of a host atom, Å": 0.07, "strain energy of the fixed cell, eV": 0.02, "atoms around the guest (x y z from it, Å)": "P 1.66 -0.96 1.64; P 1.66 -0.96 -1.64; P 0.00 1.92 1.64; P 0.00 1.92 -1.64; P -1.67 -0.96 1.64; P -1.67 -0.96 -1.64; Mo 0.00 0.00 -3.20; Mo 0.00 0.00 3.20; Mo 1.63 2.81 0.00; Mo -1.62 -2.81 0.00; Mo -1.63 2.81 0.00; Mo -3.25 0.00 0.00; Mo 3.25 0.00 0.00; Mo 1.63 -2.82 0.00"}}}, "compared": {"Mo-rich": {"each route's highest saddle over the guest on its lowest site, eV": {"by Mo vacancies": {"r²SCAN": 6.28, "PBEsol": 6.53, "RPBE": 5.88, "optB86b-vdW": 6.19}}}, "P-rich": {"each route's highest saddle over the guest on its lowest site, eV": {"by Mo vacancies": {"r²SCAN": 4.87, "PBEsol": 5.01, "RPBE": 4.63, "optB86b-vdW": 4.82}}}}, "notes_on_the_results": {"doubts": ["The route by Mo vacancies has doubts, which its own record lists."]}, "run_times": ["r²SCAN relaxation of the perfect supercell, in our DFT code (128 atoms): 72 s on 16 vCPUs (AMD EPYC).", "r²SCAN single points at the full cutoff, on the fine mesh with a search for lower electronic states, and on the coarse mesh, in our DFT code (128 atoms): 1,116 s on 16 vCPUs (Intel Xeon).", "single points in PBEsol, RPBE, optB86b-vdW, in our DFT code (128 atoms): 131 s on 8 vCPUs (AMD EPYC).", "relaxations of a reference crystal or molecule in each functional, in our DFT code, 8 runs (1 to 8 atoms): 5 to 62 s each on 8 vCPUs (AMD EPYC).", "a search for single sites' forms with the learned potential PET-OMat-S 1.0, which only proposes structures (128 atoms): 75 s on 4 vCPUs (AMD EPYC).", "r²SCAN relaxations of one site, in our DFT code (128 atoms): 154 s on 8 vCPUs (AMD EPYC 9755).", "r²SCAN single points at the full cutoff, on the fine mesh with a search for lower electronic states, and on the coarse mesh, in our DFT code (128 atoms): 34 s on one H100.", "single points in PBEsol, RPBE, optB86b-vdW, in our DFT code (128 atoms): 11 s on one H100."]}